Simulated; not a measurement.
{"formula": "BaPdPtAl", "space_group": "R3m", "property": "plasma frequency and Fermi velocity", "method": {"name": "r²SCAN", "program": "The DFT code and BoltzTraP2 26.3.1", "known_error": "In our tests on 28 metals, its plasma frequencies missed the measured ones by 13% in the median and were mostly too high, most of all in the magnets Fe and FeSn, at 1.7 and 2.6 times the measured."}, "notes": ["BoltzTraP2 interpolated the bands from 638 irreducible k-points. The sums over the Fermi surface are at 300 K, without spin–orbit coupling. The plasma frequency is Drude's, unscreened. All electrons are taken to have one mean free path λ, which isn't calculated. Correlations that make electrons heavier are left out."], "values": {"plasma_frequency_eV": 4.37, "rms_fermi_velocity_1e5_m_per_s": 6.62, "resistivity_times_mean_free_path_1e-16_ohm_m2": 18.6, "lowest_plasma_frequency_eV": 2.66, "highest_plasma_frequency_eV": 5.01, "resistivity_times_mean_free_path_along_best_axis_1e-16_ohm_m2": 15.1, "resistivity_times_mean_free_path_along_worst_axis_1e-16_ohm_m2": 34.6}, "structure": {"cell": {"a": 4.36, "c": 17.188}, "sites": [["Ba", "3a", 0, 0, 0], ["Pd", "3a", 0, 0, 0.1989], ["Pt", "3a", 0, 0, 0.8001], ["Al", "3a", 0, 0, 0.4943]], "relaxed_in": "r²SCAN", "starting_structure": "a calculated one from the Alexandria database"}, "ground_state": {"method": "r²SCAN", "program": "dft", "energy_above_hull_meV_per_atom": 36, "magnetic_order": "none"}, "notes_on_the_results": {"notes": ["The plasma frequency is 5.01 eV in the ab plane and 2.66 along c, with a root mean square of 4.37. On their own k-mesh, these sums have 0.39 states per eV and atom at the Fermi level.", "The resistivity times λ is 15.1 × 10⁻¹⁶ Ω m² in the ab plane and 34.6 along c, with a harmonic mean of 18.6."]}, "run_times": {"this_property": ["r²SCAN single point with band energies, 4 runs (4 atoms, 500 k-points): from 13 s (bands at 264 k-points) to 24 s (bands at 320 k-points) on 4 vCPUs (AMD EPYC), summing to 72 s.", "r²SCAN single point with band energies (4 atoms, 500 k-points, bands at 638 k-points): 9 s on 16 vCPUs (AMD EPYC).", "BoltzTraP2, band interpolation and Boltzmann transport, 3 runs (4 atoms, 3 bands): from 5 s (98 irreducible k-points) to 8 s (264 irreducible k-points) on 4 vCPUs (AMD EPYC), summing to 19 s.", "Together these used 8.5 vCPU-minutes."]}}